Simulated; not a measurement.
{"formula": "ScBr3", "space_group": "R-3", "property": "lattice thermal conductivity", "of": {"temperature_K": 300}, "method": {"name": "the phonons' Boltzmann equation with three-phonon, four-phonon and isotope scattering, and wave-like tunnelling between branches, on forces from r²SCAN+rVV10", "program": "The DFT code, phono3py 4.13 and FourPhonon 1.3, with our own scripts for the force constants", "known_error": "In our test of r²SCAN+rVV10 near 300 K on 14 crystals of layers or chains, and none of molecules, it was typically a factor of 1.4 from the measured value, and mostly too high."}, "notes": ["The conductivity is a mean over directions, for the perfect lattice as it is at 0 K, whether or not that survives to this temperature.", "The force constants were fitted to the forces in 170 randomly displaced supercells, with Born charges found by perturbation theory with r²SCAN.", "Across weak bonds the value is the least sure: in three layered crystals, other random supercells moved it by 11 to 24%, and the ratio of the best direction to the worst by up to 37%.", "The strongest bonds set the cubic forces' share, which says little of a loosely held atom.", "The carriers' medians are weighted by the heat that each mode carries, and that of the free path needn't be the product of the other two. These medians follow whichever modes still carry the heat, so more scattering can raise them.", "The carriers' speed along a direction is only its part that way, and the figures that name no direction are of the mean.", "Branches are counted from the lowest at each wavevector.", "The phonons' mesh has 1,089 wavevectors, and a listed mode's share of the heat is that of all its equivalent wavevectors together. The modes nearest Γ also stand for the longer waves that the mesh misses, so their shares, and those of the lowest frequencies, depend on the mesh.", "Tunnelling between branches is in the conductivity, and is left out of the shares of the heat and of the medians.", "Wavevectors q are in the reciprocal axes of the conventional cell.", "The remaining notes are on the crystal's structure and ground state.", "The gap of a halide in r²SCAN+rVV10 is typically 25 to 35% too narrow, by our tests."], "caution": "Some of these results are doubtful; see the notes after them.", "structure": {"cell": {"a": 6.655, "c": 18.726}, "sites": [["Sc", "6c", 0, 0, 0.1664], ["Br", "18f", 0.0007, 0.3504, 0.4187]], "relaxed_in": "r²SCAN+rVV10", "starting_structure": "a calculated one from the Materials Cloud three-dimensional crystals database, as copied in the data set Massive Atomic Diversity"}, "values": {"conductivity_W_per_m_K": 1.8, "conductivity_by_axis_W_per_m_K": {"a": 2.3, "b": 2.3, "c": 0.69}, "isotopically_pure_conductivity_W_per_m_K": 1.8, "conductivity_in_100_nm_grains_W_per_m_K": 1.4, "conductivity_by_axis_within_one_100_nm_grain_W_per_m_K": {"a": 1.9, "b": 1.9, "c": 0.56}, "frequency_below_which_heat_is_carried_in_100_nm_grains_cm-1": {"50%": 41, "90%": 114}, "percent_of_heat_by_the_lowest_three_branches_in_100_nm_grains": 67, "lattice_thermal_diffusivity_mm2_per_s": 1.4, "isochoric_heat_capacity_MJ_per_m3_K": 1.32, "heat_carriers": {"median_free_path_nm": 16, "median_speed_km_per_s": 1.6, "median_lifetime_ps": 9.3, "percent_of_heat_capacity_that_carries_half_the_heat": 2.6}, "heat_carriers_along_the_best_direction": {"median_speed_km_per_s": 1.3, "median_lifetime_ps": 9.0, "percent_of_heat_capacity_that_carries_half_the_heat": 1.8}, "heat_carriers_along_the_worst_direction": {"median_speed_km_per_s": 1.3, "median_lifetime_ps": 12, "percent_of_heat_capacity_that_carries_half_the_heat": 0.44}, "frequency_below_which_heat_is_carried_cm-1": {"50%": 35, "90%": 103}, "percent_of_heat_by_frequency_cm-1": {"0 to 25": 29, "25 to 50": 39, "50 to 75": 12, "75 to 100": 9, "100 to 125": 3, "125 to 150": 1, "150 to 175": 0, "175 to 200": 0, "200 to 225": 0, "225 to 250": 2, "over 250": 4}, "percent_of_heat_by_branch": {"1": 18, "2": 25, "3": 30, "4": 1, "5": 4, "6": 1, "7 to 24": 21}, "modes_that_carry_the_most_heat": [{"branch": 3, "at": "q = (1/11, 0, 0)", "equivalent_wavevectors": 6, "frequency_cm-1": 17, "speed_km_per_s": 3.2, "lifetime_ps": 58, "percent_of_heat": 5.8}, {"branch": 2, "at": "q = (1/11, 0, 0)", "equivalent_wavevectors": 6, "frequency_cm-1": 10, "speed_km_per_s": 1.8, "lifetime_ps": 94, "percent_of_heat": 2.9}, {"branch": 3, "at": "q = (1/11, 0, 1/3)", "equivalent_wavevectors": 6, "frequency_cm-1": 20, "speed_km_per_s": 2.7, "lifetime_ps": 26, "percent_of_heat": 1.8}, {"branch": 3, "at": "q = (0, 1/11, 1/3)", "equivalent_wavevectors": 6, "frequency_cm-1": 20, "speed_km_per_s": 2.7, "lifetime_ps": 25, "percent_of_heat": 1.7}, {"branch": 3, "at": "q = (1/11, 1/11, 0)", "equivalent_wavevectors": 6, "frequency_cm-1": 29, "speed_km_per_s": 2.9, "lifetime_ps": 23, "percent_of_heat": 1.5}, {"branch": 3, "at": "q = (2/11, −1/11, 1/3)", "equivalent_wavevectors": 6, "frequency_cm-1": 30, "speed_km_per_s": 2.8, "lifetime_ps": 22, "percent_of_heat": 1.3}, {"branch": 1, "at": "q = (1/11, 0, 1/3)", "equivalent_wavevectors": 6, "frequency_cm-1": 12, "speed_km_per_s": 1.7, "lifetime_ps": 42, "percent_of_heat": 1.1}, {"branch": 3, "at": "q = (2/11, 0, 0)", "equivalent_wavevectors": 6, "frequency_cm-1": 33, "speed_km_per_s": 3.0, "lifetime_ps": 17, "percent_of_heat": 1.1}], "heat_capacity_weighted_anharmonic_linewidth_percent_of_frequency": 2.3, "cubic_forces_at_classical_thermal_displacements_percent_of_harmonic": 20, "four_phonon_percent_of_heat_carrying_phonons_scattering": 14, "tunnelling_percent_of_conductivity": 6}, "ground_state": {"method": "r²SCAN+rVV10", "program": "dft", "energy_above_hull_meV_per_atom": 0, "magnetic_order": "none"}, "notes_on_the_results": {"notes": ["The conductivity would be 16% higher without four-phonon scattering, and 3% lower in the relaxation-time approximation.", "Our own correction for the longest sound waves, which phono3py's mesh samples poorly, gives 8% of the conductivity.", "The grains' walls are taken to scatter every phonon. The conductivity in grains includes 0.11 W/(m K) of tunnelling, which was calculated again with the walls' scattering added to the modes' widths. The values by axis within one grain include tunnelling.", "Tunnelling isn't calculated again for the mean values without four-phonon scattering and with one isotope of each element, but is held at 0.11 W/(m K).", "By the fitted force constants, the lowest optical mode at Γ is 57 cm⁻¹, with 100% of its kinetic energy on Br; and the lowest mode of the waves that double the cell, at q = (0, 0, 3/2), is 22 cm⁻¹, moving the atoms mostly perpendicular to c, with 83% of its kinetic energy on Br and 17% on Sc. Under 40 cm⁻¹ the fit can be off by tens of cm⁻¹, and can hide a weak instability. A mode can be low because its atoms are heavy, so these shares needn't show which atom is held most loosely.", "A separate calculation of its harmonic spectrum, by frozen waves, found no imaginary mode at its own wavevectors."]}, "run_times": {"this_property": ["Drawing of randomly displaced supercells: 2 s on 4 vCPUs (Intel Xeon).", "r²SCAN+rVV10 single point, 78 runs: from 5 s to 12 s (both of those: 40 atoms, 4 k-points) on 16 vCPUs, summing to 11 min.", "r²SCAN+rVV10 single point, 96 runs: from 10 s (32 atoms, 2 k-points) to 17 s (32 atoms, 4 k-points) on 4 vCPUs (AMD EPYC), summing to 21 min.", "r²SCAN DFPT permittivity and Born charges with their ground state (8 atoms, 50 k-points, further k-points of its own for the field's response): 11 s on 16 vCPUs (AMD EPYC).", "phono3py and FourPhonon, phonon Boltzmann transport with three-phonon scattering and randomly sampled four-phonon processes, after a fit of force constants to given forces (8 atoms, 1,089 three-phonon q-points): 4.3 min on 16 vCPUs (AMD EPYC).", "Together these used 5.6 vCPU-hours."]}}